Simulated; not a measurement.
{"material": "CoAl(110) on SrF₂(111) (fluorite structure)", "family": "metal films on oxides and halides", "design": {"metal": "CoAl(110)", "substrate": "SrF2(111)"}, "interface": "CoAl(110) on SrF₂(111) (fluorite structure)", "metal_structure": "caesium chloride", "model": "A clean film on a clean face, at 0 K. It is strained to a common cell with at least six of its atoms to a layer, and never to a smaller one or a multiple of that, even where the two lattices match, so it usually meets the face at many different sites. The work of adhesion is the work to part them, or twice the metal's surface energy if that is less. The contact angle follows from it by the Young–Dupré equation.", "method": "r²SCAN+rVV10 with PAW at 450 eV, in the DFT code. The learned potential PET-MAD searched for the face's reconstruction and the film's placing, and DFT relaxed the lowest that it found, with the ceramic's lower half held and the film's outer layers rigid. There is no dipole correction. Each material's crystal and surface energy, and an insulator's band edges, were calculated once beforehand, and aren't among this design's timed runs.", "check_against_measurements": {"summary": "The work of adhesion was compared with published wetting, mostly read at second hand (Harding 1970, Ogino 1973, Li 1992, Gladkikh 2015, and others). Nearly all is of liquid drops, whose works were divided by 0.78, the median ratio of the liquids' measured tensions to the calculated surface energies. On 46 pairs, changes were 0.73 J/m² off, against 0.84 for predicting none, but changes of substrate alone were no better than predicting none, and Fe, Co and Ni on silica came out about 1 J/m² too low. So the least change is supported only for a change of metal. A single contact angle, fitted to all pairs, does better, at 0.60. Pairs that reacted in the laboratory were left out, though some are allowed here, such as Ti on MgO. The angle was not scored, and the height and the barrier are unchecked. Three pairs that were found later, on Y₂O₃ and BaTiO₃, were missed by 0.4 to 0.6 J/m², and leave those figures nearly as they are. Only 16 of the listed crystals were compared, so the rest are unchecked, as are films of Sb, Bi and compounds.", "properties": {"work of adhesion": {"bar": "missed, with an error in a change of 0.73 J/m² where at most 0.45 was allowed, and 73% of signs right where 80% were needed", "least_change_taken_as_resolved": "0.8 J/m²"}}, "failed": {"a work of adhesion's change between two substrates": "an error in a change of 0.68 J/m², against a bar of 0.45 and 0.60 for predicting no change"}}, "warnings": ["The film is perfectly ordered, and none of its elements is let gather at a face. Its contact angle is only formal."], "work_of_adhesion_J_per_m2": 0.44, "work_to_part_J_per_m2": 0.44, "work_to_part_before_sides_relax_J_per_m2": 0.75, "work_to_part_by_PET_MAD_J_per_m2": 0.23, "given_back_as_sides_relax_J_per_m2": {"film": 0.13, "ceramic": 0.17}, "contact_angle_degrees": 147, "metal_surface_energy_J_per_m2": 2.67, "ceramic_surface_energy_mean_of_both_faces_J_per_m2": 0.53, "first_layer_above_highest_ceramic_atom_angstrom": 2.18, "first_layer_to_nearest_ceramic_atom": {"Al–F": {"least_angstrom": 1.96, "mean_angstrom": 2.77, "film_atoms": 10, "film_atoms_near_the_least": 4, "near_means_within_angstrom": 0.35}, "Al–Sr": {"least_angstrom": 3.42, "mean_angstrom": 3.56, "film_atoms": 10, "film_atoms_near_the_least": 9, "near_means_within_angstrom": 0.35}, "Co–F": {"least_angstrom": 2.27, "mean_angstrom": 3.1, "film_atoms": 10, "film_atoms_near_the_least": 1, "near_means_within_angstrom": 0.35}, "Co–Sr": {"least_angstrom": 3.46, "mean_angstrom": 3.72, "film_atoms": 10, "film_atoms_near_the_least": 6, "near_means_within_angstrom": 0.35}}, "in_the_top_angstrom_of_a_cell_of_the_bare_face": "1 F and 1 Sr", "area_angstrom2": 115.1, "film_principal_strains": [0.0658, -0.0385], "angle_as_laid_between_film_shortest_in_plane_bond_and_face_shortest_repeat_degrees": 4.0, "k_mesh": [3, 2, 1], "electron_barrier_with_HSE06_edges_eV": 3.18, "ceramic_HSE06_gap_on_its_mesh_eV": 9.11, "barrier_range_over_the_middle_atoms_eV": 0.38, "barrier_definition": "The bulk's HSE06 conduction edge, lined up on the electrostatic potential at the slab's middle atoms, less the slab's r²SCAN+rVV10 Fermi level. The range is the span of those atoms' line-ups. That span is between single sites of a thin, relaxed slab, and isn't the mean's error. In 173 test designs the innermost atoms alone moved the mean by at most about 0.25 eV.", "bulk_HSE06_and_r2SCAN_edges_seconds_on_16_CPUs": 8, "crystals": ["CoAl is indexed in Pm-3m, with a = 2.818 Å, as DFT relaxed it. It started from the Materials Project's entry mp-284, which PET-MAD relaxed first."], "structure_relaxed_by_PET_MAD": {"cell_angstrom": [[-4.075, 7.059, 0.0], [-10.188, -10.588, 0.0], [0.0, 0.0, 27.753]], "elements": ["F", "F", "F", "F", "F", "F", "F", "F", "Sr", "Sr", "Sr", "Sr", "Sr", "Sr", "Sr", "Sr", "F", "F", "F", "F", "F", "F", "F", "F", "F", "F", "F", "F", "F", "F", "F", "F", "Sr", "Sr", "Sr", "Sr", "Sr", "Sr", "Sr", "Sr", "F", "F", "F", "F", "F", "F", "F", "F", "F", "F", "F", "F", "F", "F", "F", "F", "Sr", "Sr", "Sr", "Sr", "Sr", "Sr", "Sr", "Sr", "F", "F", "F", "F", "F", "F", "F", "F", "Al", "Al", "Al", "Al", "Al", "Al", "Al", "Al", "Al", "Al", "Co", "Co", "Co", "Co", "Co", "Co", "Co", "Co", "Co", "Co", "Al", "Al", "Al", "Al", "Al", "Al", "Al", "Al", "Al", "Al", "Co", "Co", "Co", "Co", "Co", "Co", "Co", "Co", "Co", "Co", "Al", "Al", "Al", "Al", "Al", "Al", "Al", "Al", "Al", "Al", "Co", "Co", "Co", "Co", "Co", "Co", "Co", "Co", "Co", "Co", "Al", "Al", "Al", "Al", "Al", "Al", "Al", "Al", "Al", "Al", "Co", "Co", "Co", "Co", "Co", "Co", "Co", "Co", "Co", "Co"], "positions_angstrom": [[-6.106, -1.177, 5.5], [-4.069, 2.352, 5.5], [-12.219, -4.706, 5.5], [-8.144, 2.352, 5.5], [-2.031, -1.177, 5.5], [-10.182, -8.236, 5.5], [-8.144, -4.706, 5.5], [-10.182, -1.177, 5.5], [-8.146, -2.353, 6.324], [-6.109, 1.176, 6.324], [-4.071, 4.706, 6.324], [-6.109, -5.882, 6.324], [-4.071, -2.353, 6.324], [-2.033, 1.176, 6.324], [-10.184, -5.882, 6.324], [-12.222, -2.353, 6.324], [-10.183, -3.529, 7.172], [-8.145, 0.001, 7.172], [-6.108, 3.53, 7.172], [-8.145, -7.058, 7.172], [-6.108, -3.529, 7.172], [-4.07, 0.001, 7.172], [-12.22, -7.058, 7.172], [-14.258, -3.529, 7.172], [-8.149, -2.354, 8.812], [-6.111, 1.176, 8.812], [-4.074, 4.705, 8.812], [-6.111, -5.883, 8.812], [-4.074, -2.354, 8.812], [-2.036, 1.176, 8.812], [-10.187, -5.883, 8.812], [-12.224, -2.354, 8.812], [-10.188, -3.529, 9.662], [-8.151, 0.0, 9.662], [-6.113, 3.529, 9.662], [-8.151, -7.059, 9.662], [-6.113, -3.529, 9.662], [-4.075, 0.0, 9.662], [-2.038, 3.529, 9.662], [0.0, 0.0, 9.662], [-6.132, -1.21, 10.515], [-4.068, 2.357, 10.527], [-12.197, -4.678, 10.567], [-8.154, 2.348, 10.579], [-2.024, -1.195, 10.552], [-10.2, -8.218, 10.525], [-8.179, -4.682, 10.582], [-10.168, -1.175, 10.573], [-10.226, -3.448, 12.308], [-8.136, 0.006, 12.266], [-6.079, 3.422, 12.226], [-8.127, -7.047, 12.188], [-6.136, -3.655, 12.263], [-4.118, 0.008, 12.13], [-2.121, 3.644, 12.182], [-4.0, 7.082, 12.208], [-6.016, -1.269, 12.933], [-4.042, 2.341, 12.999], [-12.271, -4.672, 13.087], [-8.097, 2.328, 13.058], [-2.014, -1.165, 13.0], [-10.3, -8.14, 12.966], [-8.214, -4.716, 13.064], [-10.202, -1.161, 13.047], [-8.031, -2.176, 14.035], [-5.915, 0.916, 14.106], [-4.096, 4.688, 14.025], [-6.326, -6.022, 14.103], [-4.023, -2.39, 13.63], [-2.043, 1.173, 13.527], [-10.213, -5.84, 13.771], [-12.423, -1.985, 14.157], [-4.682, 7.058, 16.304], [-15.852, 1.021, 16.311], [-6.772, 4.936, 16.303], [-7.706, 9.509, 16.37], [-8.758, 2.827, 16.37], [-9.774, 7.456, 15.973], [-10.719, 0.729, 15.998], [-11.899, 5.241, 15.934], [-12.761, -1.475, 16.003], [-13.871, 3.169, 16.321], [-7.229, 7.22, 16.407], [-4.183, 4.749, 16.21], [-9.339, 5.151, 16.391], [-6.213, 2.676, 16.431], [-11.318, 2.989, 16.461], [-8.217, 0.499, 16.432], [-13.295, 0.826, 16.348], [-10.269, -1.57, 16.469], [-5.151, 9.339, 16.412], [-12.315, -3.781, 16.447], [-6.197, 8.278, 18.299], [-3.183, 5.792, 18.279], [-8.264, 6.172, 18.28], [-5.169, 3.705, 18.279], [-10.29, 4.058, 18.304], [-7.211, 1.573, 18.299], [-12.334, 1.91, 18.289], [-9.247, -0.538, 18.302], [-14.326, -0.196, 18.278], [-11.311, -2.66, 18.306], [-5.691, 5.975, 18.312], [-6.716, 10.583, 18.328], [-7.733, 3.88, 18.34], [-8.768, 8.454, 18.31], [-9.788, 1.743, 18.312], [-10.789, 6.343, 18.274], [-11.807, -0.364, 18.27], [-12.82, 4.226, 18.311], [-13.828, -2.484, 18.302], [-14.874, 2.092, 18.331], [-4.678, 7.044, 20.261], [-15.885, 1.045, 20.261], [-6.715, 4.927, 20.261], [-7.734, 9.515, 20.261], [-8.753, 2.809, 20.261], [-9.772, 7.397, 20.261], [-10.79, 0.692, 20.261], [-11.809, 5.28, 20.261], [-12.828, -1.426, 20.261], [-13.847, 3.162, 20.261], [-7.225, 7.221, 20.261], [-4.168, 4.75, 20.261], [-9.262, 5.103, 20.261], [-6.206, 2.633, 20.261], [-11.3, 2.986, 20.261], [-8.244, 0.515, 20.261], [-13.338, 0.868, 20.261], [-10.281, -1.602, 20.261], [-5.187, 9.338, 20.261], [-12.319, -3.72, 20.261], [-6.206, 8.28, 22.253], [-3.149, 5.809, 22.253], [-8.244, 6.162, 22.253], [-5.187, 3.692, 22.253], [-10.281, 4.045, 22.253], [-7.225, 1.574, 22.253], [-12.319, 1.927, 22.253], [-9.262, -0.544, 22.253], [-14.356, -0.191, 22.253], [-11.3, -2.661, 22.253], [-5.696, 5.986, 22.253], [-6.715, 10.574, 22.253], [-7.734, 3.868, 22.253], [-8.753, 8.456, 22.253], [-9.772, 1.75, 22.253], [-10.79, 6.339, 22.253], [-11.809, -0.367, 22.253], [-12.828, 4.221, 22.253], [-13.847, -2.485, 22.253], [-14.866, 2.103, 22.253]]}, "structure_relaxed_by_DFT": {"cell_angstrom": [[-4.075, 7.059, 0.0], [-10.188, -10.588, 0.0], [0.0, 0.0, 27.753]], "elements": ["F", "F", "F", "F", "F", "F", "F", "F", "Sr", "Sr", "Sr", "Sr", "Sr", "Sr", "Sr", "Sr", "F", "F", "F", "F", "F", "F", "F", "F", "F", "F", "F", "F", "F", "F", "F", "F", "Sr", "Sr", "Sr", "Sr", "Sr", "Sr", "Sr", "Sr", "F", "F", "F", "F", "F", "F", "F", "F", "F", "F", "F", "F", "F", "F", "F", "F", "Sr", "Sr", "Sr", "Sr", "Sr", "Sr", "Sr", "Sr", "F", "F", "F", "F", "F", "F", "F", "F", "Al", "Al", "Al", "Al", "Al", "Al", "Al", "Al", "Al", "Al", "Co", "Co", "Co", "Co", "Co", "Co", "Co", "Co", "Co", "Co", "Al", "Al", "Al", "Al", "Al", "Al", "Al", "Al", "Al", "Al", "Co", "Co", "Co", "Co", "Co", "Co", "Co", "Co", "Co", "Co", "Al", "Al", "Al", "Al", "Al", "Al", "Al", "Al", "Al", "Al", "Co", "Co", "Co", "Co", "Co", "Co", "Co", "Co", "Co", "Co", "Al", "Al", "Al", "Al", "Al", "Al", "Al", "Al", "Al", "Al", "Co", "Co", "Co", "Co", "Co", "Co", "Co", "Co", "Co", "Co"], "positions_angstrom": [[-6.106, -1.177, 5.5], [-4.069, 2.352, 5.5], [-12.219, -4.706, 5.5], [-8.144, 2.352, 5.5], [-2.031, -1.177, 5.5], [-10.182, -8.236, 5.5], [-8.144, -4.706, 5.5], [-10.182, -1.177, 5.5], [-8.146, -2.353, 6.324], [-6.109, 1.176, 6.324], [-4.071, 4.706, 6.324], [-6.109, -5.882, 6.324], [-4.071, -2.353, 6.324], [-2.033, 1.176, 6.324], [-10.184, -5.882, 6.324], [-12.222, -2.353, 6.324], [-10.183, -3.529, 7.172], [-8.145, 0.001, 7.172], [-6.108, 3.53, 7.172], [-8.145, -7.058, 7.172], [-6.108, -3.529, 7.172], [-4.07, 0.001, 7.172], [-12.22, -7.058, 7.172], [-14.258, -3.529, 7.172], [-8.149, -2.354, 8.812], [-6.111, 1.176, 8.812], [-4.074, 4.705, 8.812], [-6.111, -5.883, 8.812], [-4.074, -2.354, 8.812], [-2.036, 1.176, 8.812], [-10.187, -5.883, 8.812], [-12.224, -2.354, 8.812], [-10.188, -3.529, 9.662], [-8.151, 0.0, 9.662], [-6.113, 3.529, 9.662], [-8.151, -7.059, 9.662], [-6.113, -3.529, 9.662], [-4.075, 0.0, 9.662], [-2.038, 3.529, 9.662], [0.0, 0.0, 9.662], [-6.133, -1.211, 10.485], [-4.071, 2.351, 10.48], [-12.204, -4.678, 10.522], [-8.157, 2.34, 10.538], [-2.029, -1.195, 10.516], [-10.203, -8.218, 10.486], [-8.184, -4.691, 10.536], [-10.168, -1.169, 10.53], [-10.235, -3.416, 12.237], [-8.14, -0.008, 12.208], [-6.08, 3.388, 12.163], [-8.107, -7.062, 12.141], [-6.158, -3.664, 12.182], [-4.152, 0.023, 12.09], [-2.171, 3.645, 12.127], [-4.003, 7.08, 12.145], [-6.019, -1.284, 12.914], [-4.056, 2.346, 12.979], [-12.283, -4.663, 13.053], [-8.123, 2.307, 13.028], [-2.027, -1.177, 12.965], [-10.32, -8.141, 12.927], [-8.223, -4.713, 13.031], [-10.205, -1.163, 13.037], [-8.048, -2.193, 13.986], [-5.931, 0.908, 14.1], [-4.12, 4.717, 13.958], [-6.304, -5.991, 14.045], [-4.02, -2.42, 13.428], [-2.057, 1.157, 13.387], [-10.245, -5.835, 13.489], [-12.449, -2.001, 14.119], [-4.666, 7.066, 16.307], [-15.816, 1.034, 16.309], [-6.78, 4.916, 16.313], [-7.689, 9.502, 16.369], [-8.759, 2.808, 16.369], [-9.788, 7.429, 15.974], [-10.7, 0.734, 15.972], [-11.895, 5.22, 15.917], [-12.724, -1.448, 15.979], [-13.837, 3.176, 16.314], [-7.222, 7.211, 16.403], [-4.168, 4.749, 16.224], [-9.348, 5.128, 16.398], [-6.216, 2.65, 16.439], [-11.296, 2.986, 16.466], [-8.212, 0.481, 16.45], [-13.259, 0.845, 16.387], [-10.259, -1.562, 16.471], [-5.127, 9.347, 16.418], [-12.285, -3.753, 16.442], [-6.186, 8.277, 18.302], [-3.163, 5.797, 18.274], [-8.261, 6.166, 18.28], [-5.157, 3.701, 18.277], [-10.285, 4.05, 18.314], [-7.203, 1.567, 18.309], [-12.307, 1.918, 18.305], [-9.24, -0.542, 18.312], [-14.308, -0.192, 18.288], [-11.297, -2.657, 18.311], [-5.683, 5.976, 18.307], [-6.7, 10.584, 18.321], [-7.724, 3.873, 18.346], [-8.753, 8.451, 18.308], [-9.772, 1.738, 18.327], [-10.78, 6.336, 18.29], [-11.792, -0.364, 18.292], [-12.811, 4.226, 18.325], [-13.819, -2.483, 18.304], [-14.856, 2.099, 18.338], [-4.667, 7.044, 20.268], [-15.874, 1.044, 20.268], [-6.704, 4.926, 20.268], [-7.723, 9.514, 20.268], [-8.742, 2.809, 20.268], [-9.761, 7.397, 20.268], [-10.78, 0.691, 20.268], [-11.798, 5.279, 20.268], [-12.817, -1.427, 20.268], [-13.836, 3.162, 20.268], [-7.214, 7.22, 20.268], [-4.157, 4.75, 20.268], [-9.251, 5.103, 20.268], [-6.195, 2.632, 20.268], [-11.289, 2.985, 20.268], [-8.233, 0.515, 20.268], [-13.327, 0.868, 20.268], [-10.27, -1.603, 20.268], [-5.176, 9.338, 20.268], [-12.308, -3.721, 20.268], [-6.195, 8.279, 22.261], [-3.138, 5.808, 22.261], [-8.233, 6.161, 22.261], [-5.176, 3.691, 22.261], [-10.27, 4.044, 22.261], [-7.214, 1.573, 22.261], [-12.308, 1.926, 22.261], [-9.251, -0.544, 22.261], [-14.346, -0.191, 22.261], [-11.289, -2.662, 22.261], [-5.686, 5.985, 22.261], [-6.704, 10.573, 22.261], [-7.723, 3.867, 22.261], [-8.742, 8.456, 22.261], [-9.761, 1.75, 22.261], [-10.78, 6.338, 22.261], [-11.798, -0.368, 22.261], [-12.817, 4.22, 22.261], [-13.836, -2.485, 22.261], [-14.855, 2.103, 22.261]]}, "notes_on_the_results": {"warnings": ["The ceramic's top, from which the height is taken, is at its highest F, and 0.32 Å above the bare face's. Of the atoms in its outer 1 Å, 5 of 8 F have risen by 0.17 to 0.32 Å and 3 of 8 F have sunk by 0.31 to 0.41 Å. The rest have kept their heights within 0.1 Å."]}, "run_times": ["search of a film's placings with PET-MAD (152 atoms): 128 s on 16 vCPUs (AMD EPYC).", "r²SCAN+rVV10 relaxation of a slab, 5 runs (72 to 152 atoms): 30 to 422 s each on 16 vCPUs (AMD EPYC, Intel Xeon).", "r²SCAN+rVV10 levels of a slab (152 atoms): 78 s on 16 vCPUs (AMD EPYC)."]}